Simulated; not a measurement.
{"material": "amorphous SiO₂/largely crystalline HfO₂ with an oxide layer of 75% In and 25% V", "family": "dipole layers between amorphous silica and largely crystalline hafnia", "design": {"dopant": "In", "codopant": "V", "share": 25}, "added_cations_1e14_per_cm2": {"In": 5.44, "V": 1.81}, "method": "Learned potentials made this structure. NEP89 quenched the two films, and PET-MAD relaxed them, and then, with every mass set to 25 u, melted the middle of the stack at 5000 K, held it at 3200 K for 4.5 ps, cooled it to 1400 K in 9 ps and then to 100 K, and relaxed it. r²SCAN at 500 eV (PAW, Γ point, dipole correction) then relaxed it for up to 12 steps, towards 0.12 eV/Å. Atoms tagged 0 stayed where the potentials put them, and those tagged 2 moved as one body. The undoped stacks' and crystalline oxides' values were calculated beforehand in the DFT code, with the same PAW files. A threshold shift is the vacuum step of a blank, which is the same stack with a layer of HfO₂, less this stack's.", "check_against_measurements": "This method missed its check: for six elements, differences between mean shifts were 0.32 V off, where 0.25 was allowed and predicting no change gives 0.44. That supports a large change's direction, and not its size. The other quantities are unchecked. No measured shift was compared for In. No measured shift was compared for V.", "limits": "There is no silicon channel, gate metal or fixed charge, and the layer was put at the interface by hand. The potentials have no explicit long-range electrostatics. PET-MAD's energies favour large dipoles more than r²SCAN's do, so it probably exaggerates differences between layers. The slab's free faces can set its gap. The melt's height is fixed by an assumed volume for each oxide, which the added thickness mostly repeats.", "note": "This is one small glass. Its step scatters from glass to glass by 0.6 to 1.2 V, depending on the layer, so only the mean of many is a prediction. A state's shares are as the DFT code divides it among the atoms, and another division would give other shares.", "zero_of_the_shifts": "The blank only adds HfO₂ to HfO₂, which should shift nothing, yet its vacuum step lies 0.26 ± 0.05 V from that of the stack with no layer, for an unknown cause. So the zero of these shifts is unsure by about that much, and those from the blank were mostly more negative than the measured ones. This layer's mean shift is negative from the blank and positive from the stack with no layer, so the calculation doesn't show which way it moves a threshold.", "threshold_shift_of_all_cells_V": {"mean": -0.093, "standard_error": 0.066, "cells": 123, "mean_from_the_stack_with_no_layer": 0.174}, "r2SCAN": {"vacuum_step_hafnia_less_silica_eV": -3.058, "slab_gap_eV": 0.844, "highest_filled_state_shares": {"O": 0.94, "Si": 0.03, "Hf": 0.0, "V": 0.0, "In": 0.03}, "lowest_empty_state_shares": {"O": 0.23, "Si": 0.0, "Hf": 0.03, "V": 0.73, "In": 0.0}, "threshold_shift_V": 1.055, "largest_force_left_eV_per_angstrom": 0.101, "dopants": {"In": {"effective_coordination_number": 4.06, "oxygen_bond_angstrom": 2.08, "share_of_its_oxygens_on_Si": 0.65, "share_of_its_oxygens_on_Hf": 0.35}, "V": {"effective_coordination_number": 4.14, "oxygen_bond_angstrom": 1.746, "share_of_its_oxygens_on_Si": 0.11, "share_of_its_oxygens_on_Hf": 0.78}}, "Si_O_Si_bridges": 40, "oxygens_on_one_Si": 16, "O_O_bonds": 0}, "structure_from_the_learned_potentials": {"cell_angstrom": [10.5, 10.5, 30.0], "elements": "O O Si O Si Si Si O O O O Si O O O O O O O Si O Si O Si O Si Si O O Si O Si O O O O O Si O O Si O Si Si O O Si O O O O Si Si O O O Si O Si O O O O O O O O Si O Si Si O Hf O O Hf O Hf O O Hf O Hf O O O O O Hf Hf O O Hf O O O O Hf O O Hf O O O O O O O Hf Hf O O O O Hf O Hf O Hf Hf O O Hf Hf Hf O O Hf O O Hf O Hf O O O O Hf O Hf O O O O V O O O In O O O In In In O O O O O O O In V In O", "tags": "0111000110110110100101010110110110111100010001011111101100011000100111012211111112222121122112112121121111221221212222211222112122222111221121211111111111111111111111", "positions_angstrom": [[1.367, 3.552, 9.275], [1.484, 5.305, 11.094], [6.896, 4.842, 9.806], [4.861, 10.372, 16.235], [2.68, 0.043, 7.48], [1.785, 3.06, 7.778], [7.221, 2.867, 6.163], [9.158, 2.326, 12.313], [6.665, 8.313, 11.183], [1.906, 1.447, 7.711], [6.726, 0.232, 14.41], [3.953, 8.513, 12.518], [5.672, 4.278, 8.866], [9.776, 0.927, 17.587], [4.846, 7.172, 12.708], [3.459, 10.0, 8.826], [5.509, 7.516, 16.368], [0.466, 3.497, 6.853], [2.461, 7.602, 8.805], [7.566, 5.511, 14.105], [6.526, 1.433, 5.762], [2.185, 7.072, 14.427], [8.234, 2.994, 7.516], [7.454, 9.672, 10.834], [9.153, 5.465, 6.786], [6.256, 6.975, 11.945], [6.344, 0.595, 15.957], [6.089, 9.77, 6.996], [6.792, 0.35, 11.709], [5.856, 0.506, 13.035], [8.081, 5.749, 9.104], [0.042, 9.069, 11.145], [1.554, 2.714, 12.002], [5.876, 3.805, 6.376], [9.307, 8.218, 16.594], [0.127, 7.496, 11.602], [6.146, 5.778, 10.9], [1.994, 3.796, 10.775], [10.291, 7.312, 8.099], [7.688, 7.738, 7.574], [4.943, 3.433, 7.687], [6.215, 2.123, 16.356], [8.811, 6.591, 7.906], [9.366, 3.856, 6.633], [3.839, 0.305, 6.332], [3.6, 8.525, 10.947], [5.399, 0.698, 6.728], [3.586, 3.719, 10.982], [8.993, 9.536, 11.225], [5.22, 1.945, 13.145], [2.684, 8.283, 13.485], [0.447, 5.986, 12.112], [8.561, 3.766, 12.06], [5.242, 8.067, 8.786], [7.724, 3.741, 10.657], [1.238, 6.055, 13.566], [3.756, 8.474, 9.357], [8.5, 3.417, 5.244], [6.584, 8.789, 8.163], [6.255, 0.794, 19.253], [9.642, 5.022, 12.104], [1.533, 9.385, 7.183], [3.312, 3.668, 7.476], [7.314, 9.8, 9.212], [7.301, 6.778, 13.152], [0.505, 9.265, 9.576], [5.182, 1.82, 7.919], [10.101, 1.951, 16.321], [7.412, 10.287, 16.911], [4.932, 6.108, 15.888], [1.046, 8.33, 8.362], [0.821, 10.026, 12.176], [8.41, 9.665, 23.222], [4.912, 0.6, 24.749], [8.964, 2.995, 16.009], [1.614, 10.448, 19.24], [1.462, 9.395, 21.038], [4.792, 5.375, 19.28], [1.168, 1.614, 20.332], [5.147, 9.466, 21.064], [10.088, 2.808, 20.665], [10.158, 5.533, 22.94], [1.406, 4.414, 23.226], [3.16, 0.277, 22.937], [3.158, 5.524, 22.931], [8.283, 4.01, 21.088], [10.16, 0.282, 22.929], [10.238, 9.511, 19.146], [1.31, 5.432, 19.299], [6.66, 7.0, 24.322], [1.408, 0.599, 24.75], [3.111, 6.518, 19.101], [2.608, 3.842, 16.547], [1.406, 3.041, 24.7], [8.228, 5.558, 17.385], [1.417, 4.101, 21.078], [4.905, 3.042, 24.704], [8.413, 5.39, 19.391], [3.158, 2.998, 22.744], [6.562, 6.328, 19.23], [6.683, 2.634, 20.559], [8.407, 5.852, 24.756], [1.011, 2.661, 16.621], [10.098, 4.083, 19.19], [1.33, 6.866, 20.836], [7.305, 8.745, 18.91], [10.159, 8.255, 22.743], [6.659, 8.254, 22.739], [6.743, 7.876, 20.646], [10.16, 7.003, 24.328], [4.909, 5.851, 24.745], [8.441, 6.788, 20.936], [10.16, 3.006, 22.742], [8.5, 1.597, 20.169], [3.16, 6.997, 24.319], [3.159, 8.25, 22.735], [10.161, 1.749, 24.324], [6.661, 0.281, 22.932], [6.66, 1.747, 24.327], [3.051, 2.806, 20.593], [1.895, 10.216, 17.177], [8.41, 0.599, 24.75], [1.409, 9.664, 23.221], [3.16, 1.747, 24.328], [10.095, 8.063, 20.612], [2.964, 3.978, 18.974], [8.409, 8.294, 24.696], [3.121, 7.869, 20.655], [4.908, 8.292, 24.693], [8.411, 3.041, 24.698], [4.909, 4.409, 23.225], [6.66, 5.528, 22.934], [8.41, 4.416, 23.228], [2.962, 3.773, 14.692], [3.557, 2.068, 16.877], [8.404, 9.396, 21.068], [1.412, 8.293, 24.694], [4.911, 9.663, 23.221], [4.85, 1.562, 21.133], [8.401, 10.478, 18.834], [1.411, 5.852, 24.751], [6.7, 3.773, 18.942], [6.654, 3.002, 22.747], [10.089, 6.647, 19.033], [4.762, 0.282, 19.92], [7.51, 4.145, 13.26], [4.587, 5.068, 17.129], [1.181, 7.693, 15.557], [10.097, 6.249, 16.42], [3.501, 6.356, 15.126], [1.286, 5.34, 17.226], [6.228, 5.291, 15.156], [0.253, 9.536, 15.975], [7.318, 8.071, 16.925], [3.56, 2.998, 12.926], [3.351, 1.24, 19.289], [3.421, 9.39, 19.336], [2.692, 0.746, 14.7], [8.921, 5.786, 14.847], [4.849, 4.061, 20.909], [4.87, 6.877, 20.88], [4.706, 9.852, 12.946], [0.258, 1.316, 12.896], [3.244, 0.571, 16.208], [7.223, 3.806, 16.703], [10.336, 0.857, 15.027]]}, "structure_after_r2SCAN": {"cell_angstrom": [10.5, 10.5, 30.0], "elements": "O O Si O Si Si Si O O O O Si O O O O O O O Si O Si O Si O Si Si O O Si O Si O O O O O Si O O Si O Si Si O O Si O O O O Si Si O O O Si O Si O O O O O O O O Si O Si Si O Hf O O Hf O Hf O O Hf O Hf O O O O O Hf Hf O O Hf O O O O Hf O O Hf O O O O O O O Hf Hf O O O O Hf O Hf O Hf Hf O O Hf Hf Hf O O Hf O O Hf O Hf O O O O Hf O Hf O O O O V O O O In O O O In In In O O O O O O O In V In O", "tags": "0111000110110110100101010110110110111100010001011111101100011000100111012211111112222121122112112121121111221221212222211222112122222111221121211111111111111111111111", "positions_angstrom": [[1.367, 3.552, 9.275], [1.501, 5.297, 11.1], [6.907, 4.822, 9.774], [4.832, 10.423, 16.017], [2.68, 0.043, 7.48], [1.785, 3.06, 7.778], [7.221, 2.867, 6.163], [9.152, 2.279, 12.284], [6.721, 8.318, 11.19], [1.906, 1.447, 7.711], [6.791, 0.186, 14.292], [4.001, 8.487, 12.498], [5.672, 4.278, 8.866], [9.964, 0.963, 17.721], [4.932, 7.178, 12.728], [3.459, 10.0, 8.826], [5.416, 7.522, 16.134], [0.466, 3.497, 6.853], [2.461, 7.602, 8.805], [7.507, 5.38, 13.951], [6.526, 1.433, 5.762], [2.12, 7.051, 14.318], [8.234, 2.994, 7.516], [7.474, 9.689, 10.81], [9.153, 5.465, 6.786], [6.326, 6.971, 11.926], [6.336, 0.634, 15.793], [6.089, 9.77, 6.996], [6.77, 0.378, 11.619], [5.876, 0.492, 12.96], [8.081, 5.749, 9.104], [0.026, 9.052, 11.133], [1.543, 2.676, 11.924], [5.876, 3.805, 6.376], [9.181, 8.195, 16.1], [0.045, 7.461, 11.522], [6.2, 5.759, 10.903], [2.01, 3.792, 10.748], [10.291, 7.312, 8.099], [7.688, 7.738, 7.574], [4.943, 3.433, 7.687], [6.158, 2.175, 16.09], [8.811, 6.591, 7.906], [9.366, 3.856, 6.633], [3.839, 0.305, 6.332], [3.632, 8.492, 10.942], [5.399, 0.698, 6.728], [3.596, 3.695, 10.945], [9.006, 9.59, 11.228], [5.25, 1.928, 13.133], [2.693, 8.24, 13.407], [0.38, 5.955, 12.03], [8.536, 3.691, 11.942], [5.242, 8.067, 8.786], [7.74, 3.659, 10.529], [1.078, 6.083, 13.527], [3.756, 8.474, 9.357], [8.5, 3.417, 5.244], [6.584, 8.789, 8.163], [6.01, 0.793, 18.994], [9.593, 4.971, 12.001], [1.533, 9.385, 7.183], [3.312, 3.668, 7.476], [7.314, 9.8, 9.212], [7.404, 6.744, 13.112], [0.505, 9.265, 9.576], [5.182, 1.82, 7.919], [10.114, 1.935, 16.36], [7.423, 10.379, 16.786], [4.86, 6.099, 15.69], [1.046, 8.33, 8.362], [0.792, 9.946, 12.247], [8.188, 9.659, 22.939], [4.69, 0.594, 24.466], [8.9, 2.914, 16.244], [1.295, 10.534, 18.861], [1.223, 9.424, 20.736], [4.564, 5.415, 19.071], [0.98, 1.628, 20.109], [4.868, 9.463, 20.78], [9.875, 2.808, 20.378], [9.935, 5.527, 22.658], [1.183, 4.408, 22.943], [2.938, 0.271, 22.655], [2.936, 5.518, 22.648], [8.078, 4.014, 20.833], [9.938, 0.276, 22.647], [10.032, 9.366, 18.837], [1.128, 5.44, 19.054], [6.437, 6.994, 24.04], [1.185, 0.593, 24.468], [2.9, 6.572, 18.831], [2.552, 3.905, 16.336], [1.183, 3.035, 24.418], [8.003, 5.753, 17.168], [1.204, 4.107, 20.81], [4.682, 3.036, 24.421], [8.22, 5.412, 19.149], [2.935, 2.992, 22.461], [6.353, 6.306, 19.049], [6.466, 2.641, 20.285], [8.184, 5.847, 24.474], [1.021, 2.67, 16.518], [9.895, 4.1, 18.934], [1.148, 6.869, 20.599], [7.111, 8.721, 18.65], [9.936, 8.25, 22.461], [6.436, 8.248, 22.457], [6.517, 7.872, 20.376], [9.937, 6.997, 24.046], [4.687, 5.845, 24.463], [8.244, 6.805, 20.679], [9.938, 3.0, 22.46], [8.273, 1.593, 19.961], [2.938, 6.992, 24.036], [2.937, 8.244, 22.452], [9.938, 1.743, 24.041], [6.438, 0.275, 22.65], [6.438, 1.741, 24.045], [2.828, 2.797, 20.324], [1.832, 10.283, 16.846], [8.188, 0.593, 24.467], [1.187, 9.658, 22.939], [2.937, 1.741, 24.046], [9.931, 8.025, 20.352], [2.807, 4.017, 18.743], [8.186, 8.288, 24.413], [2.906, 7.948, 20.35], [4.686, 8.286, 24.41], [8.189, 3.035, 24.415], [4.686, 4.404, 22.942], [6.438, 5.523, 22.651], [8.187, 4.41, 22.945], [2.859, 3.79, 14.493], [3.546, 2.118, 16.596], [8.199, 9.425, 20.775], [1.189, 8.287, 24.412], [4.688, 9.658, 22.939], [4.598, 1.564, 20.865], [8.254, 10.442, 18.699], [1.189, 5.846, 24.469], [6.592, 3.772, 18.688], [6.432, 2.996, 22.464], [9.922, 6.639, 18.775], [4.497, 0.306, 19.629], [7.388, 4.064, 13.056], [4.51, 5.076, 16.946], [1.183, 7.7, 15.479], [9.989, 6.249, 16.172], [3.392, 6.275, 15.001], [1.151, 5.344, 16.999], [6.124, 5.254, 14.955], [0.214, 9.496, 15.64], [7.253, 8.03, 16.684], [3.539, 2.851, 12.84], [3.13, 1.287, 18.97], [3.177, 9.457, 19.021], [2.661, 0.869, 14.398], [8.847, 5.338, 14.776], [4.666, 4.064, 20.661], [4.63, 6.905, 20.626], [4.717, 9.846, 12.916], [0.28, 1.309, 12.852], [3.212, 0.635, 15.925], [7.141, 3.858, 16.5], [10.238, 0.895, 15.011]]}, "run_times": ["melt and quench of 2 cells with the learned potential PET-MAD, 64 runs (166 atoms): 2,128 to 5,548 s each on 4 vCPUs (AMD EPYC, Intel Xeon).", "r²SCAN relaxation, 127 runs (166 atoms): 118 to 1,987 s each on 16 vCPUs (AMD EPYC, Intel Xeon).", "HSE06 single point, 4 runs (166 atoms): 522 to 996 s each on 16 vCPUs (AMD EPYC, Intel Xeon)."]}